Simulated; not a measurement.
{"formula": "Rb3DyV2O8", "space_group": "P-3m1", "property": "refractive index and optical absorption", "method": {"name": "r²SCAN by independent particles, moved to HSE06's gap, without excitons, local fields, phonons or spin–orbit coupling", "program": "our DFT code", "known_error": "We have no test with 4f electrons held in the core, and in our tests on 54 other crystals with direct gaps over 1.2 eV, it missed the refractive index measured below the gap by 3% on average."}, "notes": ["The 4f electrons of Dy are held in the core, so every transition from or to them is missing, and the real crystal can absorb light below these onsets.", "The onsets share the error of HSE06's gap. In our tests on 35 oxides of early transition metals to which it gave over 4 eV, HSE06's gap was always wider than the measured one, mostly an edge of absorption, by 1.0 eV on average.", "Coordinates of k are in the reciprocal axes of the conventional cell.", "The remaining notes are on the crystal's structure and ground state.", "Dy is calculated as trivalent, with its 4f electrons held in the core, so their moment and levels are left out. Its PAW file is pslibrary's, regenerated with an added f projector that was set by agreement with VASP.", "The gap in r²SCAN is usually too narrow, but the 4f levels that are left out, above all Pr's and Tb's, can really lie inside a wide gap, and make the real one narrower still."], "structure": {"cell": {"a": 5.997, "c": 7.847}, "sites": [["Rb", "1a", 0, 0, 0], ["Rb", "2d", "1/3", "2/3", 0.3013], ["Dy", "1b", 0, 0, 0.5], ["V", "2d", "1/3", "2/3", 0.7438], ["O", "2d", "1/3", "2/3", 0.9538], ["O", "6i", 0.176, 0.824, 0.6688]], "relaxed_in": "r²SCAN", "starting_structure": "a calculated one, made by putting other elements into a structure from the Materials Project or the Crystallography Open Database and relaxing it with the learned potential PET-OMat"}, "values": {"refractive_index_at_long_wavelengths": 1.82, "electronic_permittivity": 3.32, "refractive_index_at_589_nm": 1.86, "refractive_index_at_589_nm_by_polarisation": {"across c": 1.84, "along c": 1.9}, "birefringence_at_long_wavelengths": 0.049, "birefringence_at_589_nm": 0.052, "abbe_number": 30, "onset_of_direct_absorption_at_1_per_μm_eV": 5.1, "onset_above_band_gap_eV": 0.13, "onset_of_direct_absorption_at_10_per_μm_eV": 5.39, "direct_absorption_at_589_nm_per_μm": 0, "efficiency_of_an_ideal_solar_cell_0.5_μm_thick_by_direct_absorption_percent": 0.0}, "ground_state": {"method": "r²SCAN", "program": "our DFT code", "energy_above_hull_meV_per_atom": 0, "magnetic_order_without_4f_moments": "none"}, "notes_on_the_results": {"notes": ["Every transition is moved up by 1.18 eV, which makes the least direct gap 5.10 eV, as in HSE06. The band gap in HSE06 is 4.98 eV, and without phonons nothing is absorbed between the two.", "The transition across r²SCAN's least direct gap, at a point near k = (0.06, 0, 0.11), is weak: its Kane energy 2|p|²/m is 0.31 eV, as a mean over polarisations (0.18 across c and 0.57 along c). That is summed over the 2 transitions within about 0.03 eV of the lowest. The first transition at that point whose mean Kane energy is 1 eV or more lies 0.35 eV higher.", "Up to 12 eV, the mean ε₂, smoothed by 0.1 eV, has 5 peaks, of which the lowest in energy and the most prominent are 3.9 at 5.7 eV, 4.3 at 7.0 eV, 4.1 at 8.3 eV and 4.9 at 9.3 eV."]}, "run_times": {"this_property": ["Our DFT code, HSE06 single point with band energies (14 atoms, 36 k-points, bands at 4 k-points): 83 s on 16 vCPUs (Intel Xeon).", "Our DFT code, r²SCAN single point with independent-particle optics (14 atoms, 100 k-points, 121 bands, k·p interpolation between the k-points): 77 s on 4 vCPUs (Intel Xeon).", "Our DFT code, r²SCAN single point with independent-particle optics (14 atoms, 100 k-points, 1 k-point for the optics, 42 empty bands): 25 s on 4 vCPUs (Intel Xeon).", "Together these used 29 vCPU-minutes."]}}